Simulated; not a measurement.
{"material": "GaN/In₀.₀₆₂₅Al₀.₉₃₇₅N on AlN(0001)", "family": "junctions of wurtzite nitrides and oxides", "design": {"substrate": "AlN", "face": "0001", "first": "GaN", "second": "In0.0625Al0.9375N"}, "junction": "GaN/In₀.₀₆₂₅Al₀.₉₃₇₅N on AlN(0001)", "substrate": "AlN", "face": "0001", "method": "VASP. Each layer is strained to the substrate's lattice and relaxed in r²SCAN+rVV10. Its band edges are HSE06's, plus the shift that spin–orbit coupling gives the valence edge in r²SCAN. A superlattice of the two, relaxed in r²SCAN, lines them up. An alloy's conduction edge is the centre of its lowest unfolded valley.", "check_against_measurements": {"summary": "Against ten measured wurtzite junctions, all with GaN or ZnO as one side, changes in the barrier for holes were worse than predicting none. That comes from ScAlN on GaN, which missed a second-hand value (Jin et al., 2020, as quoted by Lonergan et al., 2026) by 0.79 eV. Our DFT code gives the same barrier within 0.01, and the cause is unchecked. Scandium was left out of these rules after that was seen. The other nine missed by 0.07 on average, where their measured barriers average only 0.11 and none is over 0.25, so they miss the bar too. Of four barriers for electrons, two came out at about half the measured value, and one at over twice it. Larger barriers are unchecked, and the gaps weren't scored.", "properties": {"barrier for electrons": {"bar": "missed, with only four measured junctions against the six needed, which were 0.18 eV off on barriers that average 0.33", "least_change_taken_as_resolved": "0.35 eV"}, "barrier for holes": {"bar": "missed, with an error in a change of 0.25 eV, or 0.09 without one junction with scandium, where predicting no change has 0.17 and the bar is half of that", "least_change_taken_as_resolved": "0.35 eV"}}, "failed": {"barrier for holes, counting one junction with scandium, which was then left out of the family": "an error in a change of 0.25 eV, against a bar of 0.09 and 0.17 for predicting no change"}}, "limits": "The atoms are at rest and the interfaces abrupt. Each layer is taken as coherent and uniform, whether or not it could be grown so. This method's gaps are mostly too small, by up to about 0.3 eV in cubic III–V compounds, 0.5 in cubic II–VI ones and 0.9 in ZnO, so it can close a narrow gap that is really open. On this polar face the layers' polarisation gives them fields. The barriers are the steps at the interfaces, without those. An alloy's small cell can split its top valence bands without any strain, which lifts its valence edge. The small cell also mixes the valleys, so the conduction edge can lie 0.3 eV above the cell's lowest level, and is then uncertain by about 0.1. The line-up is the mean over two cuts of the alloy's cell, of which the first is shown.", "definition": "A barrier is the step in energy that a carrier meets in passing from the first layer into the second, as the mean of the superlattice's two interfaces. For electrons it is the second layer's conduction edge less the first's, and for holes the first layer's valence edge less the second's.", "barriers_eV": {"HSE06": {"electrons": 0.957, "holes": 0.706}, "HSE06 with spin–orbit coupling": {"electrons": 0.957, "holes": 0.692}}, "alignment_as_calculated": "of type I, with both carriers in the first layer", "fields_along_0001_in_the_superlattices_layers_MV_per_cm": [-4.1, 4.4], "first_layer": {"material": "GaN", "cell": "four atoms", "unstrained_a_by_Vegards_law_A": 3.182, "mean_strain_in_plane_percent": -2.51, "strain_along_growth_axis_percent": 1.23, "mean_tensile_stress_in_plane_GPa": -12.4, "mean_bond_lengths_A": {"Ga–N": 1.922}, "band_gap_eV": {"HSE06": 3.326, "HSE06 with spin–orbit coupling": 3.325}, "HSE06_valleys_above_conduction_edge_eV": {"Γ": [0.0], "U": [1.97, 1.97, 1.97], "K": [2.61], "M": [3.36, 3.36, 3.36]}, "r2SCAN_splitting_of_top_two_valence_bands_eV": 0.005, "structure_before_relaxing": {"cell_A": [[3.102, 0.0, 0.0], [-1.551, 2.686, 0.0], [0.0, 0.0, 5.261]], "symbols": ["Ga", "N", "Ga", "N"], "positions_A": [[-0.0, 1.791, 1.315], [-0.0, 1.791, 3.288], [1.551, 0.895, 3.946], [1.551, 0.895, 0.658]]}, "structure_after_relaxing": {"cell_A": [[3.102, 0.0, 0.0], [-1.551, 2.686, 0.0], [0.0, 0.0, 5.245]], "symbols": ["Ga", "N", "Ga", "N"], "positions_A": [[0.0, 1.791, 1.324], [-0.0, 1.791, 3.265], [1.551, 0.895, 3.947], [1.551, 0.895, 0.643]]}}, "second_layer": {"material": "In0.0625Al0.9375N", "cell": "one special quasirandom structure of 32 atoms", "unstrained_a_by_Vegards_law_A": 3.129, "mean_strain_in_plane_percent": -0.86, "strain_along_growth_axis_percent": 0.61, "mean_tensile_stress_in_plane_GPa": -4.1, "mean_bond_lengths_A": {"Al–N": 1.887, "In–N": 2.075}, "band_gap_eV": {"HSE06": 4.989, "HSE06 with spin–orbit coupling": 4.974}, "HSE06_valleys_above_conduction_edge_eV": {"Γ": [0.0], "U": [0.98, 0.98, 0.98], "K": [1.11], "M": [1.83, 1.83, 1.83]}, "r2SCAN_splitting_of_top_two_valence_bands_by_strain_and_the_cells_low_symmetry_eV": 0.031, "structure_before_relaxing": {"cell_A": [[6.204, 0.0, 0.0], [-3.102, 5.373, 0.0], [0.0, 0.0, 10.086]], "symbols": ["In", "N", "Al", "N", "Al", "N", "Al", "N", "Al", "N", "Al", "N", "Al", "N", "Al", "N", "Al", "N", "Al", "N", "Al", "N", "Al", "N", "Al", "N", "Al", "N", "Al", "N", "Al", "N"], "positions_A": [[-0.0, 1.791, 1.261], [-0.0, 1.791, 3.152], [1.551, 0.895, 3.782], [1.551, 0.895, 0.63], [-0.0, 1.791, 6.304], [-0.0, 1.791, 8.195], [1.551, 0.895, 8.826], [1.551, 0.895, 5.674], [-1.551, 4.477, 1.261], [-1.551, 4.477, 3.152], [-0.0, 3.582, 3.782], [-0.0, 3.582, 0.63], [-1.551, 4.477, 6.304], [-1.551, 4.477, 8.195], [-0.0, 3.582, 8.826], [-0.0, 3.582, 5.674], [3.102, 1.791, 1.261], [3.102, 1.791, 3.152], [4.653, 0.895, 3.782], [4.653, 0.895, 0.63], [3.102, 1.791, 6.304], [3.102, 1.791, 8.195], [4.653, 0.895, 8.826], [4.653, 0.895, 5.674], [1.551, 4.477, 1.261], [1.551, 4.477, 3.152], [3.102, 3.582, 3.782], [3.102, 3.582, 0.63], [1.551, 4.477, 6.304], [1.551, 4.477, 8.195], [3.102, 3.582, 8.826], [3.102, 3.582, 5.674]]}, "structure_after_relaxing": {"cell_A": [[6.204, 0.0, 0.0], [-3.102, 5.373, 0.0], [0.0, 0.0, 10.095]], "symbols": ["In", "N", "Al", "N", "Al", "N", "Al", "N", "Al", "N", "Al", "N", "Al", "N", "Al", "N", "Al", "N", "Al", "N", "Al", "N", "Al", "N", "Al", "N", "Al", "N", "Al", "N", "Al", "N"], "positions_A": [[-0.0, 1.791, 1.289], [-0.0, 1.791, 3.398], [1.572, 0.883, 3.831], [1.671, 0.826, 0.558], [0.0, 1.791, 6.292], [-0.0, 1.791, 8.209], [1.566, 0.887, 8.778], [1.564, 0.888, 5.72], [-1.54, 4.483, 1.237], [-1.545, 4.481, 3.16], [0.0, 3.606, 3.831], [0.0, 3.721, 0.558], [-1.559, 4.473, 6.305], [-1.564, 4.47, 8.189], [0.0, 3.599, 8.778], [-0.0, 3.597, 5.72], [3.102, 1.779, 1.237], [3.102, 1.784, 3.16], [4.632, 0.883, 3.831], [4.533, 0.826, 0.558], [3.102, 1.801, 6.305], [3.102, 1.806, 8.189], [4.638, 0.887, 8.778], [4.64, 0.888, 5.72], [1.54, 4.483, 1.237], [1.545, 4.481, 3.16], [3.102, 3.582, 3.762], [3.102, 3.582, 0.648], [1.559, 4.473, 6.305], [1.564, 4.47, 8.189], [3.102, 3.582, 8.821], [3.102, 3.582, 5.666]]}}, "superlattice_before_relaxing": {"cell_A": [[6.204, 0.0, 0.0], [-3.102, 5.373, 0.0], [0.0, 0.0, 30.877]], "symbols": ["Ga", "N", "Ga", "N", "Ga", "N", "Ga", "N", "Ga", "N", "Ga", "N", "Ga", "N", "Ga", "N", "Ga", "N", "Ga", "N", "Ga", "N", "Ga", "N", "Ga", "N", "Ga", "N", "Ga", "N", "Ga", "N", "Ga", "N", "Ga", "N", "Ga", "N", "Ga", "N", "Ga", "N", "Ga", "N", "Ga", "N", "Ga", "N", "In", "N", "Al", "N", "Al", "N", "Al", "N", "Al", "N", "Al", "N", "Al", "N", "Al", "N", "Al", "N", "Al", "N", "Al", "N", "Al", "N", "Al", "N", "Al", "N", "Al", "N", "Al", "N", "In", "N", "Al", "N", "Al", "N", "Al", "N", "Al", "N", "Al", "N", "Al", "N", "Al", "N"], "positions_A": [[0.0, 1.791, 1.324], [-0.0, 1.791, 3.265], [1.551, 0.895, 3.947], [1.551, 0.895, 0.643], [0.0, 1.791, 6.569], [-0.0, 1.791, 8.51], [1.551, 0.895, 9.191], [1.551, 0.895, 5.887], [0.0, 1.791, 11.814], [-0.0, 1.791, 13.754], [1.551, 0.895, 14.436], [1.551, 0.895, 11.132], [-1.551, 4.477, 1.324], [-1.551, 4.477, 3.265], [-0.0, 3.582, 3.947], [-0.0, 3.582, 0.643], [-1.551, 4.477, 6.569], [-1.551, 4.477, 8.51], [-0.0, 3.582, 9.191], [-0.0, 3.582, 5.887], [-1.551, 4.477, 11.814], [-1.551, 4.477, 13.754], [-0.0, 3.582, 14.436], [-0.0, 3.582, 11.132], [3.102, 1.791, 1.324], [3.102, 1.791, 3.265], [4.653, 0.895, 3.947], [4.653, 0.895, 0.643], [3.102, 1.791, 6.569], [3.102, 1.791, 8.51], [4.653, 0.895, 9.191], [4.653, 0.895, 5.887], [3.102, 1.791, 11.814], [3.102, 1.791, 13.754], [4.653, 0.895, 14.436], [4.653, 0.895, 11.132], [1.551, 4.477, 1.324], [1.551, 4.477, 3.265], [3.102, 3.582, 3.947], [3.102, 3.582, 0.643], [1.551, 4.477, 6.569], [1.551, 4.477, 8.51], [3.102, 3.582, 9.191], [3.102, 3.582, 5.887], [1.551, 4.477, 11.814], [1.551, 4.477, 13.754], [3.102, 3.582, 14.436], [3.102, 3.582, 11.132], [-0.0, 1.791, 17.024], [-0.0, 1.791, 19.132], [1.572, 0.883, 19.566], [1.671, 0.826, 16.293], [-0.0, 1.791, 22.026], [-0.0, 1.791, 23.944], [1.566, 0.887, 24.512], [1.564, 0.888, 21.455], [-1.54, 4.483, 16.972], [-1.545, 4.481, 18.895], [-0.0, 3.606, 19.566], [-0.0, 3.721, 16.293], [-1.559, 4.473, 22.039], [-1.564, 4.47, 23.923], [-0.0, 3.599, 24.512], [0.0, 3.597, 21.455], [3.102, 1.779, 16.972], [3.102, 1.784, 18.895], [4.632, 0.883, 19.566], [4.533, 0.826, 16.293], [3.102, 1.801, 22.039], [3.102, 1.806, 23.923], [4.638, 0.887, 24.512], [4.64, 0.888, 21.455], [1.54, 4.483, 16.972], [1.545, 4.481, 18.895], [3.102, 3.582, 19.496], [3.102, 3.582, 16.382], [1.559, 4.473, 22.039], [1.564, 4.47, 23.923], [3.102, 3.582, 24.555], [3.102, 3.582, 21.4], [-0.0, 1.791, 27.119], [-0.0, 1.791, 29.227], [1.572, 0.883, 29.661], [1.671, 0.826, 26.388], [-1.54, 4.483, 27.067], [-1.545, 4.481, 28.99], [-0.0, 3.606, 29.661], [-0.0, 3.721, 26.388], [3.102, 1.779, 27.067], [3.102, 1.784, 28.99], [4.632, 0.883, 29.661], [4.533, 0.826, 26.388], [1.54, 4.483, 27.067], [1.545, 4.481, 28.99], [3.102, 3.582, 29.592], [3.102, 3.582, 26.477]]}, "superlattice_after_relaxing": {"cell_A": [[6.204, 0.0, 0.0], [-3.102, 5.373, 0.0], [0.0, 0.0, 30.877]], "symbols": ["Ga", "N", "Ga", "N", "Ga", "N", "Ga", "N", "Ga", "N", "Ga", "N", "Ga", "N", "Ga", "N", "Ga", "N", "Ga", "N", "Ga", "N", "Ga", "N", "Ga", "N", "Ga", "N", "Ga", "N", "Ga", "N", "Ga", "N", "Ga", "N", "Ga", "N", "Ga", "N", "Ga", "N", "Ga", "N", "Ga", "N", "Ga", "N", "In", "N", "Al", "N", "Al", "N", "Al", "N", "Al", "N", "Al", "N", "Al", "N", "Al", "N", "Al", "N", "Al", "N", "Al", "N", "Al", "N", "Al", "N", "Al", "N", "Al", "N", "Al", "N", "In", "N", "Al", "N", "Al", "N", "Al", "N", "Al", "N", "Al", "N", "Al", "N", "Al", "N"], "positions_A": [[0.0, 1.791, 1.299], [0.0, 1.791, 3.252], [1.548, 0.897, 3.933], [1.565, 0.887, 0.652], [-0.0, 1.791, 6.553], [-0.0, 1.791, 8.499], [1.55, 0.896, 9.174], [1.55, 0.896, 5.88], [-0.0, 1.791, 11.803], [-0.0, 1.791, 13.762], [1.568, 0.885, 14.395], [1.549, 0.896, 11.121], [-1.557, 4.474, 1.33], [-1.555, 4.475, 3.272], [0.0, 3.579, 3.934], [0.0, 3.598, 0.652], [-1.549, 4.479, 6.554], [-1.549, 4.478, 8.5], [-0.0, 3.58, 9.174], [-0.0, 3.581, 5.88], [-1.556, 4.474, 11.783], [-1.562, 4.471, 13.723], [-0.0, 3.602, 14.395], [-0.0, 3.579, 11.121], [3.102, 1.798, 1.33], [3.102, 1.795, 3.272], [4.656, 0.897, 3.934], [4.639, 0.887, 0.652], [3.102, 1.788, 6.554], [3.102, 1.788, 8.5], [4.654, 0.896, 9.174], [4.654, 0.896, 5.88], [3.102, 1.797, 11.782], [3.102, 1.803, 13.723], [4.636, 0.885, 14.395], [4.655, 0.896, 11.121], [1.557, 4.474, 1.33], [1.555, 4.475, 3.272], [3.102, 3.582, 3.951], [3.102, 3.582, 0.61], [1.549, 4.479, 6.554], [1.549, 4.478, 8.5], [3.102, 3.582, 9.164], [3.102, 3.582, 5.893], [1.556, 4.474, 11.783], [1.561, 4.471, 13.723], [3.102, 3.582, 14.431], [3.102, 3.582, 11.104], [0.0, 1.791, 17.046], [0.0, 1.791, 19.149], [1.571, 0.884, 19.59], [1.675, 0.824, 16.327], [0.0, 1.791, 22.048], [0.0, 1.791, 23.951], [1.567, 0.887, 24.525], [1.564, 0.888, 21.468], [-1.541, 4.483, 17.004], [-1.545, 4.481, 18.914], [0.0, 3.605, 19.591], [0.0, 3.725, 16.327], [-1.559, 4.473, 22.058], [-1.564, 4.47, 23.93], [0.0, 3.6, 24.525], [0.0, 3.596, 21.468], [3.102, 1.78, 17.004], [3.102, 1.784, 18.914], [4.633, 0.884, 19.59], [4.529, 0.824, 16.327], [3.102, 1.8, 22.058], [3.102, 1.806, 23.93], [4.638, 0.887, 24.525], [4.641, 0.888, 21.468], [1.541, 4.483, 17.004], [1.545, 4.481, 18.914], [3.102, 3.582, 19.523], [3.102, 3.582, 16.418], [1.559, 4.473, 22.058], [1.564, 4.47, 23.93], [3.102, 3.582, 24.568], [3.102, 3.582, 21.415], [0.0, 1.791, 27.121], [0.0, 1.791, 29.217], [1.572, 0.884, 29.655], [1.672, 0.826, 26.388], [-1.54, 4.484, 27.072], [-1.546, 4.48, 28.983], [0.0, 3.606, 29.655], [0.0, 3.722, 26.388], [3.102, 1.779, 27.072], [3.102, 1.785, 28.983], [4.632, 0.884, 29.655], [4.532, 0.826, 26.388], [1.54, 4.484, 27.072], [1.546, 4.48, 28.983], [3.102, 3.582, 29.59], [3.102, 3.582, 26.476]]}, "run_times": ["r²SCAN+rVV10 relaxation of a strained layer in VASP, 2 runs (4 to 32 atoms): 96 to 1,158 s each on 16 vCPUs (AMD EPYC, Intel Xeon).", "r²SCAN and HSE06 levels of a strained layer in VASP, 2 runs (4 to 32 atoms): 417 to 778 s each on 16 vCPUs (AMD EPYC).", "r²SCAN levels of a strained layer, without and with spin–orbit coupling, in VASP, 2 runs (4 to 32 atoms): 74 to 345 s each on 16 vCPUs (AMD EPYC, Intel Xeon).", "r²SCAN relaxation of the superlattice in VASP, 2 runs (96 atoms): 2,181 to 3,238 s each on 60 vCPUs (AMD EPYC, Intel Xeon)."]}